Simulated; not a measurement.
{"formula": "YMnO3", "space_group": "P6_3cm", "property": "relaxed structure and ground state", "method": {"name": "MS2", "program": "VASP 6.6.1", "in_general": "The crystal is relaxed with density functional theory in VASP, a plane-wave PAW code, using MS2, a meta-GGA functional, with spin. DFT starts from a learned potential's guess (PET-MAD or PET-OMat) where that lies near the starting structure, and from the starting structure too where the guess goes far. A few collinear magnetic orders are tried wherever a moment survives, and the relaxation keeps the starting symmetry unless such an order lowers it. All this is at 0 K, for perfectly ordered crystals, without zero-point energy, spin–orbit coupling, a Hubbard U or long-range dispersion forces. VASP gives the energies, forces and stresses, and our own optimiser moves the atoms and the cell, with the stress corrected for the finite cutoff. In our tests, runs on one structure settled in states up to 0.17 eV per atom apart, and volumes were up to 8% too small."}, "values": {"volume_Å3_per_atom": 12.3, "density_g_per_cm3": 5.18, "formation_energy_eV_per_atom": -2.858, "band_gap_eV": 1.07, "least_direct_gap_eV": 1.07, "magnetic_order": "antiferromagnetic", "net_spin_moment_μB_per_formula_unit": 0.0, "largest_atomic_spin_moment_μB": 3.09}, "structure": {"cell": {"a": 6.101, "c": 11.447}, "sites": [["Y", "2a", 0, 0, 0], ["Y", "4b", "1/3", "2/3", 0.0458], ["Mn", "6c", 0.3339, 0, 0.2765], ["O", "2a", 0, 0, 0.2989], ["O", "4b", "1/3", "2/3", 0.258], ["O", "6c", 0.3058, 0, 0.1138], ["O", "6c", 0.3602, 0, 0.439]], "relaxed_in": "MS2", "starting_structure": "a measured one from the Crystallography Open Database", "before_relaxation": {"space_group": "P6_3cm", "cell": {"a": 6.139, "c": 11.407}, "sites": [["Y", "2a", 0, 0, 0], ["Y", "4b", "1/3", "2/3", 0.0408], ["Mn", "6c", 0.3352, 0, 0.2743], ["O", "2a", 0, 0, 0.2961], ["O", "4b", "1/3", "2/3", 0.2557], ["O", "6c", 0.3083, 0, 0.1116], ["O", "6c", 0.3587, 0, 0.4371]]}}, "measured": ["Measured at 293 K: a = 6.139 Å and c = 11.407 Å (Acta Crystallographica C, 2001; COD 2011820). The relaxed volume is 0.9% smaller. In the measured cell, the relaxed fractional coordinates put every atom within 0.03 Å of its measured place."], "notes_on_the_results": {"notes": ["Relaxed YMnO₃: space group P6_3cm, 30 atoms in the primitive cell, 12.30 Å³ per atom, 5.18 g/cm³", "Neighbours: Y1 and Y2 have 7 O at 2.26 to 2.43 Å. Mn has 5 O (2 at 1.87, 2 at 2.04 and 1 at 2.05 Å) [MnO₅ trigonal bipyramid]. O1 and O2 have 3 Mn at 2.04 to 2.05 Å and 1 Y at 2.30 to 2.43 Å. O3 and O4 have 1 Mn at 1.87 Å and 3 Y at 2.26 to 2.31 Å. The shortest Y–Mn distance is 3.27 Å, Mn–Mn 3.52 Å and Y–Y 3.52 Å.", "Formation energy: −2.858 eV per atom, from hcp Y (space group P6_3/mmc, ferromagnetic in MS2, unlike the real metal), antiferromagnetic distorted δ-Mn (space group I4/mmm, not its usual form) and O₂ molecules.", "Magnetism: undecided, since the lowest states are too close to rank with confidence. One has a net moment of 1.3 μB per formula unit, and the results here are for another, which is antiferromagnetic, with no net moment. Spins are opposed in 2/3 of the Mn–Mn pairs at 3.52 Å. The moments within atomic spheres, whose radii are about 0.4 of each atom's shortest bond and so grow with it, are Mn ±3.09 and ±3.01; O4 ±0.03 μB.", "No state is clearly lower than this one, of those found from 12 collinear starts. On the structure relaxed from parallel spins, rougher runs with fewer k-points give the states these energies in meV per Mn, by the share of Mn–Mn pairs that are opposed: this order (2/3 at 3.54 Å and 5/9 at 6.06 Å), −72; 2/3 at 3.54 Å and 4/9 at 6.06 Å, −72; 2/3 at 3.54 Å and 1/3 at 6.06 Å, −69; 2/3 at 3.54 Å and 2/3 at 6.06 Å, −69; parallel, 0. With each relaxed and with the full k-points, this state lies 76 meV per Mn below parallel spins. The list leaves out further states, from −46 up. In the list, the state at 0 is a metal.", "Band gap (MS2): 1.07 eV, direct, at A. The valence bands are as high at Γ, to within 0.01 eV."]}, "run_times": {"this_calculation": ["VASP, MS2 single point (30 atoms, 18 k-points, spin-polarised, light settings): 20 min on 4 vCPUs (AMD EPYC).", "VASP, MS2 single point, 17 runs (spin-polarised): from 11 min (30 atoms, 75 k-points, light settings) to 1.7 h (60 atoms, 54 k-points, light settings) on 16 vCPUs, summing to 11 h.", "VASP, MS2 single point, 2 runs (spin-polarised): 25 min (30 atoms, 108 k-points) and 2.4 h (60 atoms, 54 k-points) on 32 vCPUs.", "The learned potential PET-OMat, finite-difference Hessian to precondition DFT's relaxation, 4 runs: from 11 s (30 atoms) to 17 s (60 atoms) on 4 vCPUs (AMD EPYC), summing to 57 s.", "VASP, MS2 relaxation, 2 runs (30 atoms, spin-polarised, 4 steps): 34 min (18 k-points) and 43 min (75 k-points) on 16 vCPUs (AMD EPYC).", "VASP, MS2 relaxation, 2 runs (spin-polarised, 4 steps): 45 min (30 atoms, 18 k-points) and 2.0 h (60 atoms, 16 k-points) on 32 vCPUs (AMD EPYC).", "VASP, MS2 single point with band energies (30 atoms, 108 k-points, bands at 182 k-points, spin-polarised): 2.2 h on 32 vCPUs (AMD EPYC).", "Together these used 445 vCPU-hours."]}}